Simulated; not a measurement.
{"formula": "Na3YF8", "space_group": "Immm", "property": "magnetic ground state among collinear orders", "method": {"name": "r²SCAN", "program": "dft", "known_error": "On oxides and halides that come out as metals without a U in our tests, it told rightly whether a magnet has a net moment or is an antiferromagnet in 25 of 44, and gave moments to 32 of 38 that have no magnetic order. Its competing phases and elements may have used any of our builds. Put on one zero, their energies agreed within 0.13 meV per atom in nine of ten, but about one magnetic run in fifty ended in another state."}, "notes": ["The moments are spins alone, and a site's is that within a sphere whose radius is about 0.4 of its atom's shortest bond.", "r²SCAN can give a metal moments that are too large, or that the real one lacks, and can choose the wrong order."], "caution": "Some of these results are doubtful; see the notes after them.", "values": {"magnetic_order": "antiferromagnetic", "kind_of_order_is_decided_in_this_method": false, "net_moment_μB_per_formula_unit": 0.0, "site_moments_μB": {"F": [0.26, -0.26]}, "list_of_orders_from_another_structure_or_filling": [{"order": "parallel spins", "energy_meV_per_magnetic_atom": 0}, {"order": "spins opposed in none of the F–F pairs at 2.55 Å, none at 2.71 Å, none at 2.73 Å and all at 2.96 Å", "energy_meV_per_magnetic_atom": 0.1}, {"order": "spins opposed in none of the F–F pairs at 2.55 Å, all at 2.71 Å, none at 2.73 Å and none at 2.96 Å", "energy_meV_per_magnetic_atom": 1.2}, {"order": "spins opposed in none of the F–F pairs at 2.55 Å, all at 2.71 Å, none at 2.73 Å and all at 2.96 Å", "energy_meV_per_magnetic_atom": 1.3}, {"order": "the ground state's order (spins opposed in half of the F–F pairs at 2.55 Å, all at 2.71 Å, half at 2.73 Å and none at 2.96 Å)", "energy_meV_per_magnetic_atom": 8.4}]}, "structure": {"cell": {"a": 4.815, "b": 5.696, "c": 11.339}, "sites": [["Na", "2a", 0, 0, 0], ["Na", "4j", 0.5, 0, 0.2444], ["Y", "2c", 0.5, 0.5, 0], ["F", "16o", 0.2473, 0.2387, 0.38]], "relaxed_in": "r²SCAN", "starting_structure": "a calculated one from the Alexandria database"}, "ground_state": {"method": "r²SCAN", "program": "dft", "energy_above_hull_meV_per_atom": 77}, "notes_on_the_results": {"notes": ["By their coarse meshes of k-points, the list's energies can be several meV off.", "The runs in the list of orders had another structure, spin state or filling of the orbitals than the ground state, so their energies don't measure the coupling of its spins.", "The crystal's relaxation began in space group I4/mmm with 12 atoms in the primitive cell, and didn't keep that symmetry.", "The magnetic order is undecided, since the lowest states are too close to rank with confidence. One of them has a net moment of 2.0 μB per formula unit, and the values are for another. Spins are parallel out to 2.43 Å, and opposed in all of the F–F pairs at 2.72 Å and in none at 2.95 Å. The spins form (011) layers 1.2 to 1.4 Å apart, two up and two down. In the usual tetragonal axes of the undistorted crystal, they are (101) layers.", "This is the lowest state found from 29 collinear starts. The list's distances and energies, per F, are from rougher runs with fewer k-points, on the structure to which parallel spins first relaxed. With the two compared states relaxed and with the full k-points, this state lies 0.8 meV per F below parallel spins. The list leaves out further states, from +4.1 up.", "Parallel spins gain 51 meV per F by a distortion that changes the crystal's symmetry, to which an opposed order led, and the comparison allows for that.", "The crystal's carriers and moments are those of holes in its anions' p bands. A functional without exact exchange spreads such holes too far, and so can a hybrid on the same symmetric structure. A real crystal would probably trap them, on single anions or in bonds between two, and not be a magnetic metal."]}}